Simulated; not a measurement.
{"formula": "C12H19N3O2", "space_group": "P-1", "property": "relaxed structure and formation energy", "method": {"name": "r²SCAN+rVV10", "program": "dft", "known_error": "On molecular and organic crystals with hydrogen in our tests, none with a Hubbard U, it put 14 formation energies 0.1 eV per atom below their measured enthalpies, and made volumes 5% too small, on average. Its competing phases and elements may have used any of our builds. Put on one zero, their energies agreed within 0.13 meV per atom in nine of ten, but about one magnetic run in fifty ended in another state."}, "notes": ["The hull is built from a list of measured and predicted phases of these elements, in the same method. Most of those were relaxed by a learned potential and then loosely by DFT, which in a few left the potential's cell as it was.", "The formation energy leaves out zero-point energy, which matters with so much hydrogen, and in our tests those of compounds rich in N–H bonds lay 0.06 to 0.19 eV per atom below their measured enthalpies.", "The cohesive energy is relative to free atoms, and not to free molecules.", "An organic compound can lie far above the hull and still keep, since its bonds change only over high barriers.", "The groups are judged by their atoms' distances, and leave out bonds to metals.", "A label such as C1 counts that element's sites, in the structure's order.", "The formation energy is relative to graphite, H₂ molecules, O₂ molecules and N₂ molecules.", "Our list of phases has no other structure of this formula, so none was compared.", "In a crystal of molecules, the gap in r²SCAN+rVV10 was typically 35 to 45% narrower than by G₀W₀ in our tests."], "structure": {"cell": {"a": 5.611, "b": 8.481, "c": 12.61, "alpha": 94.95, "beta": 95.28, "gamma": 101.51}, "sites": [["C", "2i", -0.0197, 0.3865, 0.1494], ["C", "2i", 0.0843, 0.729, 0.4253], ["C", "2i", 0.1905, 0.2824, 0.571], ["C", "2i", 0.1615, 0.8961, 0.1054], ["C", "2i", 0.1767, 0.8508, 0.3485], ["C", "2i", 0.2039, 0.5997, 0.2875], ["C", "2i", 0.2344, 0.4688, 0.206], ["C", "2i", 0.2215, 0.7765, 0.537], ["C", "2i", 0.3506, 0.8239, 0.1698], ["C", "2i", 0.3566, 0.3453, 0.258], ["C", "2i", 0.4169, 0.0463, 0.7939], ["C", "2i", 0.4239, 0.6896, 0.0987], ["H", "2i", -0.0003, 0.2937, 0.0873], ["H", "2i", -0.0082, 0.8069, 0.0809], ["H", "2i", 0.1097, 0.5258, 0.8879], ["H", "2i", 0.1342, 0.67, 0.7933], ["H", "2i", 0.1194, 0.9962, 0.1553], ["H", "2i", 0.2228, 0.1657, 0.5391], ["H", "2i", 0.1527, 0.6834, 0.5876], ["H", "2i", 0.2565, 0.374, 0.5188], ["H", "2i", 0.1851, 0.8918, 0.5694], ["H", "2i", 0.2376, 0.942, 0.0349], ["H", "2i", 0.2896, 0.3177, 0.6509], ["H", "2i", 0.2407, 0.283, 0.3126], ["H", "2i", 0.275, 0.0971, 0.7527], ["H", "2i", 0.348, -0.0057, 0.864], ["H", "2i", 0.3861, 0.2563, 0.1954], ["H", "2i", 0.4183, 0.7879, 0.5362], ["H", "2i", 0.4322, 0.4527, 0.0737], ["H", "2i", 0.4605, 0.952, 0.7397], ["H", "2i", 0.4675, 0.5962, 0.6976], ["O", "2i", 0.185, 0.9957, 0.3562], ["O", "2i", 0.4744, 0.2744, 0.9817], ["N", "2i", 0.1212, 0.5737, 0.3768], ["N", "2i", 0.2462, 0.76, 0.2642], ["N", "2i", 0.3866, 0.5386, 0.1264]], "relaxed_in": "r²SCAN+rVV10", "before_relaxation": {"source": "a measured one from the Crystallography Open Database", "space_group": "P-1", "cell": {"a": 5.902, "b": 8.628, "c": 12.949, "alpha": 95.02, "beta": 93.34, "gamma": 102.45}, "sites": [["C", "2i", 0.0044, 0.3739, 0.1603], ["C", "2i", 0.0975, 0.7296, 0.4209], ["C", "2i", 0.158, 0.2751, 0.565], ["C", "2i", 0.1808, 0.885, 0.1061], ["C", "2i", 0.1876, 0.8467, 0.3437], ["C", "2i", 0.2061, 0.5976, 0.2855], ["C", "2i", 0.2402, 0.4661, 0.2078], ["C", "2i", 0.2412, 0.7735, 0.5252], ["C", "2i", 0.358, 0.8171, 0.168], ["C", "2i", 0.371, 0.3566, 0.2605], ["C", "2i", 0.4201, 0.0546, 0.7997], ["C", "2i", 0.4238, 0.6828, 0.0993], ["H", "2i", 0.0248, 0.286, 0.1091], ["H", "2i", 0.038, 0.8018, 0.088], ["H", "2i", 0.0763, 0.5533, 0.8757], ["H", "2i", 0.091, 0.672, 0.7839], ["H", "2i", 0.144, 0.9754, 0.1483], ["H", "2i", 0.1744, 0.169, 0.5326], ["H", "2i", 0.1831, 0.6941, 0.5734], ["H", "2i", 0.2185, 0.3593, 0.5189], ["H", "2i", 0.227, 0.8803, 0.5548], ["H", "2i", 0.2463, 0.9217, 0.042], ["H", "2i", 0.249, 0.3002, 0.6343], ["H", "2i", 0.2774, 0.3047, 0.3129], ["H", "2i", 0.3025, 0.1033, 0.7604], ["H", "2i", 0.3507, 0.0108, 0.8643], ["H", "2i", 0.4, 0.2754, 0.2085], ["H", "2i", 0.406, 0.7748, 0.515], ["H", "2i", 0.4396, 0.4674, 0.0888], ["H", "2i", 0.4593, 0.9643, 0.7529], ["H", "2i", 0.481, 0.5807, 0.7061], ["O", "2i", 0.1979, 0.9895, 0.3495], ["O", "2i", 0.4768, 0.2831, 0.9796], ["N", "2i", 0.1222, 0.5733, 0.3723], ["N", "2i", 0.2551, 0.7558, 0.262], ["N", "2i", 0.378, 0.5342, 0.1259]]}}, "values": {"formation_energy_eV_per_atom": -0.239, "energy_above_hull_meV_per_atom": 118, "cohesive_energy_eV_per_atom": 4.6, "band_gap_eV": 4.05, "gap_is_direct": false, "least_direct_gap_eV": 4.11, "density_g_per_cm3": 1.35, "volume_Å3_per_atom": 8.09, "magnetic_order": "none", "covalent_groups_of_non_metals_per_formula_unit": {"C12H19N3O2": 1}, "dimensions_of_bonding": 0, "is_polar": false, "nearest_neighbours_Å": {"H–N": 1.03, "C–H": 1.09, "C–O": 1.22, "C–N": 1.28}, "neighbours": {"C1, C3, C4, C8, C10 and C11": "3 H at 1.09 Å and 1 C at 1.52 to 1.54 Å", "C2, C7 and C9": "1 N at 1.46 to 1.47 Å and 3 C at 1.49 to 1.54 Å", "C5 and C12": "1 O at 1.22 to 1.24 Å, 1 N at 1.34 to 1.39 Å and 1 C at 1.53 Å", "C6": "2 N at 1.28 and 1.39 Å and 1 C at 1.49 Å", "H1, H2, H3, H4, H5, H6, H7, H8, H9, H10, H11, H12, H13, H14, H15, H16, H18 and H19": "1 C at 1.09 Å", "H17": "1 N at 1.03 Å, facing 1 O at 1.89 Å (N–H···O 172°)", "O1 and O2": "1 C at 1.22 to 1.24 Å", "N1": "2 C at 1.28 and 1.46 Å (107° apart)", "N2": "3 C (2 at 1.39 and 1 at 1.47 Å)", "N3": "1 H at 1.03 Å and 2 C at 1.34 and 1.46 Å (C–N–C 129°)"}, "lowest_mixture_of_other_formulas": [{"formula": "NH3·H2O", "space_group": "Pbca", "share_of_atoms": 0.389, "formation_energy_eV_per_atom": -0.675}, {"formula": "C", "share_of_atoms": 0.292}, {"formula": "CH4", "space_group": "I-43m", "share_of_atoms": 0.208, "formation_energy_eV_per_atom": -0.258, "structure_is_from": "the Materials Project"}, {"formula": "NH3", "space_group": "P2_13", "share_of_atoms": 0.111, "formation_energy_eV_per_atom": -0.365, "structure_is_from": "the Materials Project"}], "energy_above_that_mixture_meV_per_atom": 118}, "measured": ["Measured at 289 K: a = 5.902 Å, b = 8.628 Å, c = 12.949 Å, α = 95.02°, β = 93.34° and γ = 102.45° (Basiuk et al., Acta Crystallographica C, 2000; COD 2010899). The relaxed volume is 9.0% smaller. In the measured cell, the relaxed fractional coordinates put every atom but H within 0.25 Å of its measured place, and every H within 0.38 Å. A measured place of H is often rough, above all where it was found with X-rays, which hardly see H and put it too near the atom that it is bonded to."], "notes_on_the_results": {"notes": ["DFT reaches this structure both by itself and after a learned potential has taken the relaxation's first steps. No distortion of lower symmetry was looked for, except any that an order of spins or orbitals brings, so the crystal may be unstable against one.", "Its volume ends 9% smaller than in the measured structure from which it began. The calculation leaves out thermal and zero-point expansion.", "The strongest bonds, judged by their lengths, form separate C₁₂H₁₉O₂N₃ groups, and the shortest contact between those is H–O at 1.89 Å. Between atoms other than H it is O–N at 2.91 Å.", "No moments survive from a start with parallel spins.", "The band gap is indirect, from Γ to the zone-boundary point k = (−0.5, 0.5, 0.5). The least direct gap lies at a point near k = (0.43, −0.13, 0.35). Here k is in the reciprocal axes of the conventional cell."]}, "run_times": {"relaxation_and_ground_state": ["The learned potential PET-MAD, first guess at the structure, which DFT may not use (72 atoms): 1.8 min on 4 vCPUs (AMD EPYC).", "r²SCAN+rVV10 single point, 2 runs (72 atoms, 16 k-points, spin-polarised): 16 to 19 s each on 16 vCPUs (Intel Xeon).", "r²SCAN+rVV10 relaxation, 5 runs (72 atoms): from 9 s (12 k-points, 2 steps) to 53 s (80 k-points, 2 steps) on 16 vCPUs (Intel Xeon), summing to 2.4 min.", "r²SCAN+rVV10 single point with band energies, 2 runs (72 atoms, 16 k-points): 29 s (bands at 53 k-points) and 39 s (bands at 36 k-points) on 16 vCPUs (Intel Xeon).", "Together these used 72 vCPU-minutes."]}}